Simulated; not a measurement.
{"formula": "Co3Al", "space_group": "P4/mmm", "property": "relaxed structure and formation energy", "method": {"name": "r²SCAN", "program": "dft", "known_error": "On magnetic metals in our tests, it missed measured formation enthalpies by 0.08 eV per atom and volumes by 2% on average. Its competing phases and elements may have used any of our builds. Put on one zero, their energies agreed within 0.13 meV per atom in nine of ten, but about one magnetic run in fifty ended in another state."}, "notes": ["A learned potential took the relaxation's first steps, and DFT finished it. No distortion of lower symmetry was looked for, except any that an order of spins or orbitals brings, so the crystal may be unstable against one.", "The hull is built from a list of measured and predicted phases of these elements, in the same method. Most of those were relaxed by a learned potential and then loosely by DFT, which in a few left the potential's cell as it was.", "In our tests the cohesive energies of 22 transition metals missed by 0.4 eV per atom on average, and a compound carries its elements' errors in proportion.", "The states at the Fermi level are averaged over about 0.1 eV.", "A label such as Co1 counts that element's sites, in the structure's order.", "The formation energy is relative to ferromagnetic fcc Co (lower in r²SCAN than its usual form) and fcc Al.", "r²SCAN puts the magnetic metals Cr, Fe and Co too low in energy beside many of their compounds, so one that has been made can seem unstable, most of all where that element is among its competing phases. In our tests, the formation energies of CoSb, Co₂P, Zr₂Co, HfCo₂, FeGe, FeSi and Cr₃Si lay about 0.1 to 0.2 eV per atom above measured ones, but those of Pt's alloys with Cr or Fe (CrPt₃, FePt, FePt₃ and Fe₃Pt) lay about as far below.", "r²SCAN can give a metal moments that are too large, or that the real one lacks, and can choose the wrong order."], "values": {"formation_energy_eV_per_atom": -0.253, "energy_above_hull_meV_per_atom": 16, "cohesive_energy_eV_per_atom": 4.7, "band_gap_eV": 0.0, "states_at_fermi_level_per_eV_per_atom": 0.46, "unenhanced_sommerfeld_coefficient_mJ_per_K2_per_mol_of_atoms": 1.08, "density_g_per_cm3": 7.45, "volume_Å3_per_atom": 11.35, "magnetic_order": "ferromagnetic", "kind_of_order_is_decided_in_this_method": true, "net_moment_μB_per_formula_unit": 4.84, "dimensions_of_bonding": 3, "is_polar": false, "nearest_neighbours_Å": {"Co–Al": 2.45, "Co–Co": 2.45}, "neighbours": {"Co1": "10 Co (8 at 2.45 and 2 at 2.85 Å) and 4 Al at 2.82 Å", "Co2": "10 Co (4 at 2.45, 4 at 2.82 and 2 at 2.85 Å) and 4 Al at 2.45 Å", "Al": "12 Co (8 at 2.45 and 4 at 2.82 Å) and 2 Al at 2.85 Å"}, "lowest_mixture_of_other_formulas": [{"formula": "CoAl", "space_group": "Pm-3m", "share_of_atoms": 0.5, "formation_energy_eV_per_atom": -0.537, "structure_is_from": "the Materials Project"}, {"formula": "Co", "share_of_atoms": 0.5}], "energy_above_that_mixture_meV_per_atom": 16}, "structure": {"cell": {"a": 3.991, "c": 2.851}, "sites": [["Co", "1a", 0, 0, 0], ["Co", "2e", 0, 0.5, 0.5], ["Al", "1c", 0.5, 0.5, 0]], "relaxed_in": "r²SCAN", "before_relaxation": {"source": "a calculated one from the Alexandria database", "space_group": "P4/mmm", "cell": {"a": 4.008, "c": 2.842}, "sites": [["Co", "1a", 0, 0, 0], ["Co", "2e", 0, 0.5, 0.5], ["Al", "1c", 0.5, 0.5, 0]]}}, "notes_on_the_results": {"notes": ["Another structure of this formula, one built by analogy with a form of Fe₃Al, in space group Fm-3m, lies 28 meV per atom above the crystal."]}, "run_times": {"relaxation_and_ground_state": ["The learned potential PET-OMat, first guess at the structure, which DFT may not use (4 atoms): 7 s on 4 vCPUs (AMD EPYC).", "r²SCAN single point, 13 runs: from 5 s (4 atoms, 180 k-points, spin-polarised) to 42 s (8 atoms, 504 k-points, spin-polarised, light settings) on 4 vCPUs (Intel Xeon), summing to 3.6 min.", "r²SCAN single point, 4 runs (spin-polarised): from 11 s (8 atoms, 8×8×8 k-mesh, light settings) to 20 s (8 atoms, 980 k-points) on 16 vCPUs (Intel Xeon), summing to 64 s.", "r²SCAN relaxation (4 atoms, 800 k-points, spin-polarised, 5 steps): 12 s on 4 vCPUs (Intel Xeon).", "r²SCAN relaxation, 4 runs (spin-polarised): from 8 s (4 atoms, 4,608 k-points, 5 steps) to 27 s (8 atoms, 420 k-points, 6 steps) on 16 vCPUs, summing to 76 s.", "r²SCAN single point with band energies (4 atoms, 4,608 k-points, bands at 405 k-points, spin-polarised): 16 s on 16 vCPUs (Intel Xeon).", "Together these used 57 vCPU-minutes."]}}